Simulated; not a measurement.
{"formula": "SrB2S4", "space_group": "Cccm", "property": "relaxed structure and formation energy", "method": {"name": "r²SCAN", "program": "dft", "known_error": "On compounds other than oxides and halides in our tests, it missed measured formation enthalpies by 0.06 eV per atom and volumes by 1.6% on average. Its competing phases and elements may have used any of our builds. Put on one zero, their energies agreed within 0.13 meV per atom in nine of ten, but about one magnetic run in fifty ended in another state."}, "notes": ["A learned potential took the relaxation's first steps, and DFT finished it. No distortion of lower symmetry was looked for, except any that an order of spins or orbitals brings, so the crystal may be unstable against one.", "The hull is built from a list of measured and predicted phases of these elements, in the same method. Most of those were relaxed by a learned potential and then loosely by DFT, which in a few left the potential's cell as it was.", "A label such as S1 counts that element's sites, in the structure's order.", "The gap in r²SCAN is typically 20 to 30% too narrow, by our tests."], "structure": {"cell": {"a": 5.201, "b": 10.26, "c": 10.288}, "sites": [["Sr", "4a", 0, 0, 0.25], ["B", "8l", 0.0002, 0.2534, 0], ["S", "8k", 0.25, 0.25, 0.1395], ["S", "8l", 0.2457, 0.8897, 0]], "relaxed_in": "r²SCAN", "before_relaxation": {"source": "a calculated one from the Alexandria database", "space_group": "Cccm", "cell": {"a": 5.212, "b": 10.335, "c": 10.371}, "sites": [["Sr", "4a", 0, 0, 0.25], ["B", "8l", 0.0004, 0.2536, 0], ["S", "8k", 0.25, 0.25, 0.1385], ["S", "8l", 0.2447, 0.8887, 0]]}}, "values": {"formation_energy_eV_per_atom": -1.101, "energy_above_hull_meV_per_atom": 0, "cohesive_energy_eV_per_atom": 4.81, "band_gap_eV": 2.72, "gap_is_direct": false, "least_direct_gap_eV": 2.75, "density_g_per_cm3": 2.87, "volume_Å3_per_atom": 19.61, "magnetic_order": "none", "dimensions_of_bonding": 3, "is_polar": false, "nearest_neighbours_Å": {"B–S": 1.93, "Sr–S": 3.09}, "neighbours": {"Sr": "8 S at 3.09 Å", "B": "4 S (1 at 1.93, 2 at 1.94 and 1 at 1.95 Å)", "S1": "2 B at 1.94 Å (84° apart) and 2 Sr at 3.09 Å", "S2": "2 B at 1.93 and 1.95 Å (84° apart) and 2 Sr at 3.09 Å"}, "lowest_mixture_of_other_formulas": [{"formula": "Sr3B2S6", "space_group": "C2/c", "share_of_atoms": 0.524, "formation_energy_eV_per_atom": -1.614, "structure_is_from": "the Materials Project"}, {"formula": "B2S3", "space_group": "Cm", "share_of_atoms": 0.476, "formation_energy_eV_per_atom": -0.5, "structure_is_from": "our own calculations"}], "energy_above_that_mixture_meV_per_atom": -18}, "measured": ["Measured on SrB2S4 (R-3): volume 21.93 Å³/atom (diffraction)."], "notes_on_the_results": {"notes": ["Through its 8 S, Sr shares edges with 2 Sr and 4 B, and corners with 4 Sr and 8 B. Through its 4 S, B shares edges with 2 Sr and 2 B, and corners with 4 Sr.", "The formation energy is relative to fcc Sr (ferromagnetic in r²SCAN, unlike the real metal; the moments lower that metal by about 8 meV per Sr atom), α-rhombohedral B and orthorhombic S₈.", "Another structure of this formula, a measured one (COD 4027828) in space group P2_1/c, is level with the crystal, and its volume is about 3% smaller.", "The relaxed crystal is itself among the listed phases, one from Alexandria.", "No moments survive from a start with parallel spins.", "The band gap is indirect, from Γ to the zone-boundary point k = (0, 1, 0). The least direct gap lies at the zone-boundary point k = (0, 1, 0). Here k is in the reciprocal axes of the conventional cell."]}, "run_times": {"relaxation_and_ground_state": ["The learned potential PET-MAD, first guess at the structure, which DFT may not use (14 atoms): 12 s on 4 vCPUs (Intel Xeon).", "r²SCAN single point, 2 runs (14 atoms): 12 s (144 k-points) and 15 s (48 k-points, spin-polarised) on 4 vCPUs (AMD EPYC).", "r²SCAN relaxation (14 atoms, 48 k-points, 4 steps): 15 s on 4 vCPUs (AMD EPYC).", "r²SCAN single point with band energies (14 atoms, 48 k-points, bands at 57 k-points): 6 s on 16 vCPUs (AMD EPYC).", "r²SCAN single point with band energies (14 atoms, 48 k-points, bands at 18 k-points): 12 s on 4 vCPUs (AMD EPYC).", "Together these used 6.0 vCPU-minutes."]}}